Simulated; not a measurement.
{"formula": "CsK2Ga9", "space_group": "I-4m2", "property": "refractive index and optical absorption", "method": {"name": "r²SCAN by independent particles, moved to HSE06's gap, without excitons, local fields, phonons or spin–orbit coupling", "program": "dft", "known_error": "In our tests on 54 crystals with direct gaps over 1.2 eV, it missed the refractive index measured below the gap by 3% on average, while Abbe numbers were about a quarter too high, and absorption near the edge was often only half the measured."}, "notes": ["Coordinates of k are in the reciprocal axes of the conventional cell."], "caution": "The crystal's structure or ground state is in some doubt; see the notes after the results.", "structure": {"cell": {"a": 6.239, "c": 15.131}, "sites": [["Cs", "2a", 0, 0, 0], ["K", "4f", 0, 0.5, 0.1271], ["Ga", "2b", 0, 0, 0.5], ["Ga", "8i", 0.2064, 0, 0.2239], ["Ga", "8i", 0.3047, 0, 0.39]], "relaxed_in": "r²SCAN", "starting_structure": "a calculated one from the Open Quantum Materials Database"}, "values": {"refractive_index_at_long_wavelengths": 5.1, "electronic_permittivity": 26.0, "refractive_index_at_589_nm": 5.13, "refractive_index_at_589_nm_by_polarisation": {"across c": 4.3, "along c": 6.5}, "birefringence_at_long_wavelengths": 0.408, "birefringence_at_589_nm": 2.196, "abbe_number": null, "onset_of_direct_absorption_at_1_per_μm_eV": 0.61, "onset_above_band_gap_eV": 0.22, "onset_of_direct_absorption_at_10_per_μm_eV": 0.76, "direct_absorption_at_589_nm_per_μm": 61, "efficiency_of_an_ideal_solar_cell_0.5_μm_thick_by_direct_absorption_percent": 8.4}, "ground_state": {"method": "r²SCAN", "program": "dft", "energy_above_hull_meV_per_atom": 10, "magnetic_order": "none"}, "notes_on_the_results": {"notes": ["Every transition is moved up by 0.14 eV, which makes the least direct gap 0.58 eV, as in HSE06. The band gap in HSE06 is 0.39 eV, and without phonons nothing is absorbed between the two.", "The transition across r²SCAN's least direct gap, at a point near k = (0.41, 0.41, 0), is weak: its Kane energy 2|p|²/m is 0.41 eV, as a mean over polarisations (0.61 across c and 0.00 along c). The first transition at that point whose mean Kane energy is 1 eV or more lies 0.54 eV higher.", "The polarisations' onsets lie close together: their spread, from where one reaches 1 per μm to where all do, is 0.05 eV.", "Up to 8 eV, the mean ε₂, smoothed by 0.1 eV, has peaks of 26 at 1.4 eV and 29 at 2.6 eV.", "Light of 589 nm lies above the direct gap, so the index there is the real part of a complex one, which we haven't tested and which can change fast with the wavelength. The mean index doesn't rise from 656 nm to 486, where it is 5.08 and 4.32, so it has no Abbe number.", "Sunlight (AM1.5G) offers 67.1 mA/cm² above the band gap of 0.39 eV, of which a film 500 nm thick on a mirror, with no reflection at its front, absorbs 62.4 by direct transitions. With only the radiative loss of a perfect absorber with that gap, a film's efficiency would be 8.4%.", "The onsets share the error of HSE06's gap. In our tests on 27 semiconductors to which it gave under 1 eV, HSE06 missed the measured gap by 0.2 eV on average.", "The remaining notes are on the crystal's structure and ground state.", "In r²SCAN, a gap as narrow as this crystal's is often half the real one, or less."]}, "run_times": {"this_property": ["HSE06 single point with band energies, 3 runs (12 atoms, 75 k-points): from 26 s (bands at 9 k-points) to 77 s (bands at 10 k-points) on 16 vCPUs, summing to 2.3 min.", "r²SCAN single point with independent-particle optics (12 atoms, 147 k-points, 127 bands, k·p interpolation between the k-points): 88 s on 4 vCPUs (Intel Xeon).", "r²SCAN single point with independent-particle optics (12 atoms, 147 k-points, 1 k-point for the optics, 16 empty bands): 55 s on 4 vCPUs (Intel Xeon).", "Together these used 47 vCPU-minutes."]}}